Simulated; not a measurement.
{"formula": "Y6AlBi2", "space_group": "P-62m", "property": "magnetic moments under pressure", "method": {"name": "r²SCAN+rVV10, from cells of slightly less and more volume with the shape and atoms relaxed, at 0 K", "program": "dft", "known_error": "In our tests of r²SCAN on three strongly magnetic metals, the net moment's fall with pressure was within 12% of the measured one in two of them, but three times too small in YFe₂, and in 29 crystals whose d ln m/d ln V was 1 or more, another meta-GGA found no magnetic order in half, and typically differed by a factor of two in the rest."}, "notes": ["The values leave out spin–orbit coupling.", "The remaining notes are on the crystal's structure and ground state.", "r²SCAN+rVV10 can give a metal moments that are too large, or that the real one lacks, and can choose the wrong order."], "values": {"log_moment_slope_with_log_volume": 0.12, "hydrostatic_bulk_modulus_GPa": 59.6}, "structure": {"cell": {"a": 8.225, "c": 4.462}, "sites": [["Y", "3f", 0.4046, 0, 0], ["Y", "3g", 0.7578, 0, 0.5], ["Al", "1a", 0, 0, 0], ["Bi", "2d", "1/3", "2/3", 0.5]], "relaxed_in": "r²SCAN+rVV10", "starting_structure": "a calculated one from the Alexandria database"}, "ground_state": {"method": "r²SCAN+rVV10", "program": "dft", "energy_above_hull_meV_per_atom": 0, "magnetic_order": "ferromagnetic"}, "notes_on_the_results": {"notes": ["With 2% less and more volume (steps of 0.02 in ln V), and the shape and atoms relaxed, in the same magnetic order, the pressure changes by +1.24 and −1.15 GPa, which is a bulk modulus of 59.6 GPa. Each 1% of volume changes a by 0.29% and c by 0.42%.", "The integral of the spin density's size, which is 0.71 μB per atom, changes by −0.29% when squeezed and by +0.21% when stretched, so d ln m/d ln V is 0.12. The net moment changes by −0.005 and +0.001 μB per formula unit."]}, "run_times": {"this_property": ["r²SCAN+rVV10 relaxation in a fixed cell, 7 runs (9 atoms, 396 k-points, spin-polarised): from 24 s (2 steps) to 35 s (3 steps) on 16 vCPUs (AMD EPYC), summing to 3.5 min."]}}